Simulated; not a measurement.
{"formula": "MoCo2", "space_group": "Cmcm", "property": "altermagnetism and spin splitting", "method": {"name": "r²SCAN", "program": "dft", "known_error": "Its classing of a given order agreed with a second analysis for all 137 antiferromagnets in our tests, so it is as sure as the calculated order and structure."}, "notes": ["The remaining notes are on the crystal's structure and ground state.", "r²SCAN puts the magnetic metals Cr, Fe and Co too low in energy beside many of their compounds, so one that has been made can seem unstable, most of all where that element is among its competing phases.", "r²SCAN can give a metal moments that are too large, or that the real one lacks, and can choose the wrong order."], "caution": "The crystal's structure or ground state is in some doubt; see the notes after the results.", "structure": {"cell": {"a": 2.675, "b": 13.097, "c": 4.199}, "sites": [["Mo", "4c", 0, 0.1089, 0.25], ["Co", "4c", 0, 0.4414, 0.25], ["Co", "4c", 0, 0.7784, 0.25]], "relaxed_in": "r²SCAN", "starting_structure": "a calculated one from the Alexandria database"}, "values": {"is_altermagnet": false, "largest_spin_moment_within_a_sphere_μB": 1.43}, "ground_state": {"method": "r²SCAN", "program": "dft", "energy_above_hull_meV_per_atom": 177, "magnetic_order": "antiferromagnetic"}, "notes_on_the_results": {"notes": ["In the calculated order, spins are opposed in half of the Co1–Co2 pairs at 2.52 Å and in half of the Co2–Co2 pairs at 2.60 Å. An element's sites are numbered as they come in the structure. The real crystal's pattern can be another.", "It isn't an altermagnet, since a translation takes one spin's atoms to the other's, which makes the two spins' bands the same at every k-point. None of the orders that were searched is one.", "The remaining notes are on the crystal's structure and ground state.", "Another structure of this formula, one built by analogy with a form of MoFe₂, in space group P6_3/mmc, lies 111 meV per atom below the crystal.", "In its magnetic order, a distortion strains the crystal by up to 0.8% and shifts atoms by up to 0.02 Å, which is averaged out in the structure that is given."]}}